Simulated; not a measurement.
{"formula": "HoTaO4", "space_group": "P2/c", "property": "lattice thermal conductivity", "of": {"temperature_K": 600}, "method": {"name": "the phonons' Boltzmann equation with three-phonon, four-phonon and isotope scattering, and wave-like tunnelling between branches, on forces from r²SCAN", "program": "Our DFT code, phono3py 4.13 and FourPhonon 1.3, with our own scripts for the force constants", "known_error": "In our test of r²SCAN near 300 K on 7 crystals with such strongly damped phonons, it was typically a factor of 1.4 from the measured value, and mostly too low."}, "notes": ["The crystal is taken as perfectly ordered, and any mixing of its elements on one kind of site, as in a solid solution, would usually lower the conductivity, and greatly if their masses differ widely.", "The conductivity is a mean over directions, for the perfect lattice as it is at 0 K, whether or not that survives to this temperature.", "The force constants were fitted to the forces in 118 randomly displaced supercells, with Born charges found by perturbation theory in our DFT code with r²SCAN.", "The strongest bonds set the cubic forces' share, which says little of a loosely held atom.", "The carriers' medians are weighted by the heat that each mode carries, and that of the free path needn't be the product of the other two. These medians follow whichever modes still carry the heat, so more scattering can raise them.", "Branches are counted from the lowest at each wavevector.", "The phonons' mesh has 729 wavevectors, and a listed mode's share of the heat is that of all its equivalent wavevectors together. The modes nearest Γ also stand for the longer waves that the mesh misses, so their shares, and those of the lowest frequencies, depend on the mesh.", "Tunnelling between branches is in the conductivity, and is left out of the shares of the heat and of the medians.", "The 4f levels of Ho, which scatter phonons and hold heat in a real crystal, are left out.", "Wavevectors q are in the reciprocal axes of the conventional cell.", "Our tests of these vibrations against measurement had no crystal with a partly filled 4f shell in the core.", "The values leave out spin–orbit coupling.", "The remaining notes are on the crystal's structure and ground state.", "Ho is calculated as trivalent, with its 4f electrons held in the core, so their moment and levels are left out. Its PAW file is pslibrary's, regenerated with an added f projector that was set by agreement with VASP.", "The gap in r²SCAN is usually too narrow, but the 4f levels that are left out, above all Pr's and Tb's, can really lie inside a wide gap, and make the real one narrower still.", "The ground state's values with spin–orbit coupling are our DFT code's without it, plus the changes that VASP finds in r²SCAN, since our DFT code can't add it with our PAW files that hold 4f electrons in the core."], "caution": "Some of these results are doubtful; see the notes after them.", "values": {"conductivity_W_per_m_K": 3.6, "conductivity_by_axis_W_per_m_K": {"a": 4.0, "b": 2.6, "c": 4.0}, "principal_conductivities_W_per_m_K": [2.6, 3.6, 4.4], "isotopically_pure_conductivity_W_per_m_K": 3.6, "conductivity_in_100_nm_grains_W_per_m_K": 2.9, "conductivity_by_axis_within_one_100_nm_grain_W_per_m_K": {"a": 3.2, "b": 2.3, "c": 3.2}, "frequency_below_which_heat_is_carried_in_100_nm_grains_cm-1": {"50%": 83, "90%": 456}, "percent_of_heat_by_the_lowest_three_branches_in_100_nm_grains": 60, "lattice_thermal_diffusivity_mm2_per_s": 1.1, "isochoric_heat_capacity_MJ_per_m3_K": 3.16, "heat_carriers": {"median_free_path_nm": 11, "median_speed_km_per_s": 2.7, "median_lifetime_ps": 3.8, "percent_of_heat_capacity_that_carries_half_the_heat": 1.3}, "frequency_below_which_heat_is_carried_cm-1": {"50%": 68, "90%": 395}, "percent_of_heat_by_frequency_cm-1": {"0 to 100": 67, "100 to 200": 15, "200 to 300": 4, "300 to 400": 4, "400 to 500": 3, "500 to 600": 2, "over 600": 5}, "percent_of_heat_by_branch": {"1": 17, "2": 27, "3": 23, "4": 2, "5": 2, "6": 2, "7 to 36": 25}, "modes_that_carry_the_most_heat": [{"branch": 3, "at": "q = (1/9, 0, 0)", "equivalent_wavevectors": 2, "frequency_cm-1": 44, "speed_km_per_s": 5.9, "lifetime_ps": 28, "percent_of_heat": 4.8}, {"branch": 3, "at": "q = (0, 0, 1/9)", "equivalent_wavevectors": 2, "frequency_cm-1": 42, "speed_km_per_s": 5.8, "lifetime_ps": 27, "percent_of_heat": 4.3}, {"branch": 2, "at": "q = (1/9, 0, 1/9)", "equivalent_wavevectors": 2, "frequency_cm-1": 34, "speed_km_per_s": 3.1, "lifetime_ps": 45, "percent_of_heat": 1.7}, {"branch": 2, "at": "q = (1/9, 0, −1/9)", "equivalent_wavevectors": 2, "frequency_cm-1": 31, "speed_km_per_s": 3.0, "lifetime_ps": 38, "percent_of_heat": 1.5}, {"branch": 3, "at": "q = (0, 1/9, 1/9)", "equivalent_wavevectors": 4, "frequency_cm-1": 50, "speed_km_per_s": 5.1, "lifetime_ps": 6.7, "percent_of_heat": 1.4}, {"branch": 2, "at": "q = (0, 1/9, 0)", "equivalent_wavevectors": 2, "frequency_cm-1": 21, "speed_km_per_s": 3.0, "lifetime_ps": 31, "percent_of_heat": 1.3}, {"branch": 3, "at": "q = (1/9, 1/9, 0)", "equivalent_wavevectors": 4, "frequency_cm-1": 52, "speed_km_per_s": 5.1, "lifetime_ps": 5.8, "percent_of_heat": 1.2}, {"branch": 2, "at": "q = (0, 0, 1/9)", "equivalent_wavevectors": 2, "frequency_cm-1": 19, "speed_km_per_s": 2.8, "lifetime_ps": 34, "percent_of_heat": 1.2}], "heat_capacity_weighted_anharmonic_linewidth_percent_of_frequency": 4.2, "cubic_forces_at_classical_thermal_displacements_percent_of_harmonic": 20, "four_phonon_percent_of_heat_carrying_phonons_scattering": 9, "tunnelling_percent_of_conductivity": 14}, "structure": {"cell": {"a": 5.092, "b": 5.421, "c": 5.284, "beta": 96.42}, "sites": [["Ho", "2e", 0, 0.2347, 0.25], ["Ta", "2f", 0.5, 0.6968, 0.25], ["O", "4g", 0.2502, 0.0811, 0.5975], ["O", "4g", 0.2663, 0.4378, 0.9907]], "relaxed_in": "r²SCAN", "starting_structure": "a calculated one from the Materials Project"}, "ground_state": {"method": "r²SCAN", "program": "our DFT code", "energy_above_hull_meV_per_atom": 0, "magnetic_order_without_4f_moments": "none"}, "notes_on_the_results": {"notes": ["The direction of the lowest principal value lies along b.", "The conductivity would be 9% higher without four-phonon scattering, and unchanged in the relaxation-time approximation.", "Our own correction for the longest sound waves, which phono3py's mesh samples poorly, gives 11% of the conductivity.", "The grains' walls are taken to scatter every phonon. The conductivity in grains includes 0.51 W/(m K) of tunnelling, which was calculated again with the walls' scattering added to the modes' widths. The values by axis within one grain include tunnelling.", "Tunnelling isn't calculated again for the mean values without four-phonon scattering and with one isotope of each element, but is held at 0.51 W/(m K).", "By the fitted force constants, the lowest optical mode at Γ is 109 cm⁻¹, moving the atoms mostly along b, with 49% of its kinetic energy on Ho, 40% on Ta and 11% on O; and the lowest mode of the waves that double the cell, at q = (0, 1/2, 0), is 66 cm⁻¹, with 50% of its kinetic energy on Ho and 43% on Ta. A mode can be low because its atoms are heavy, so these shares needn't show which atom is held most loosely.", "At 600 K its phonons are strongly damped. Heat then also shifts their frequencies, which is left out, and can change the value by a third or more.", "A separate calculation of its harmonic spectrum, by frozen waves, found no imaginary mode at its own wavevectors."]}, "run_times": {"this_property": ["Drawing of randomly displaced supercells: 2 s on 4 vCPUs (Intel Xeon).", "Our DFT code, r²SCAN single point, 32 runs: from 10 s (60 atoms, 2×2×2 k-mesh) to 18 s (60 atoms, 12 k-points) on 16 vCPUs (AMD EPYC), summing to 7.0 min.", "Our DFT code, r²SCAN single point, 90 runs: from 10 s (48 atoms, 4 k-points) to 34 s (36 atoms, 18 k-points) on 4 vCPUs (AMD EPYC), summing to 30 min.", "Our DFT code, r²SCAN DFPT permittivity and Born charges with their ground state (12 atoms, 72 k-points, 288-point k-mesh for the field's response in a reduced basis, 8×8×8 k-mesh for the sum of the electric susceptibility): 80 s on 16 vCPUs (AMD EPYC).", "phono3py and FourPhonon, phonon Boltzmann transport with three-phonon scattering and randomly sampled four-phonon processes, after a fit of force constants to given forces (12 atoms, 729 three-phonon q-points): 6.3 min on 16 vCPUs (Intel Xeon).", "Together these used 5.9 vCPU-hours."]}}